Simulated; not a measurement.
{"formula": "BaAl2GeS6", "space_group": "P1", "property": "large polarons", "method": {"name": "r²SCAN, by Fröhlich's model and Feynman's solution of it, from the band masses, the Born charges and the vibrations at Γ", "program": "dft", "known_error": "In our tests on six simple semiconductors and halides, the electrons' coupling lay within 20% of the value that follows from measurements in five (listed by Devreese, arXiv:cond-mat/0004497) and was half of it in CuCl (whose measured phonon we took from memory), and holes, edges of d or f bands and compounds of Pb, Bi or Po weren't tested."}, "notes": ["Masses are in electron masses, at the polar phonons' energy from each band edge, and α is the Fröhlich coupling. The model leaves out short-range forces, which can trap a carrier whatever its α.", "Here k is in the reciprocal vectors of the cell that is given.", "The remaining notes are on the crystal's structure and ground state.", "The gap in r²SCAN is typically 20 to 30% too narrow, by our tests."], "structure": {"cell": {"a": 6.237, "b": 6.273, "c": 6.379, "alpha": 99.54, "beta": 102.23, "gamma": 99.3}, "sites": [["Ba", "1a", 0, 0, 0], ["Al", "1a", 0.2039, 0.4771, 0.5888], ["Al", "1a", 0.4669, 0.6142, 0.1742], ["Ge", "1a", 0.6193, 0.1909, 0.4481], ["S", "1a", 0.1377, 0.5661, 0.2599], ["S", "1a", 0.2957, 0.1409, 0.5404], ["S", "1a", 0.4289, 0.7396, 0.8628], ["S", "1a", 0.5686, 0.2819, 0.1229], ["S", "1a", 0.7464, 0.8777, 0.4145], ["S", "1a", 0.8879, 0.4154, 0.7156]], "relaxed_in": "r²SCAN", "starting_structure": "a guess, made by putting other elements into another crystal's structure, and relaxing or resizing it with learned potentials"}, "values": {"electron_frohlich_coupling": 3.91, "electron_polaron_binding_meV": 90, "electron_polaron_mass_m_e": 3.4, "hole_frohlich_coupling": 4.22, "hole_polaron_binding_meV": 97, "hole_polaron_mass_m_e": 4.5, "mean_longitudinal_polar_phonon_meV": 22}, "ground_state": {"method": "r²SCAN", "program": "dft", "energy_above_hull_meV_per_atom": 6, "magnetic_order": "none"}, "notes_on_the_results": {"notes": ["ε∞ is 4.86 and ε₀ is 12.6, and 1/ε∞ − 1/ε₀, as a mean over directions, is 0.126. The longitudinal polar modes that screen most lie between 9 and 62 meV. One mean stands for them only roughly.", "Electrons, at a point near k = (0.41, −0.56, 0.41): the conductivity mass is 1.2, and α uses ⟨√m⟩² = 1.3. Summed over the polar modes, α is 3.91, and with a mean phonon of 22 meV the length √(ħ/2mω) is 11.6 Å. The polaron is bound by 89.9 meV, and its mass is 3.4. Another valley at the zone-boundary point k = (0, 0.5, −0.5), 0.09 eV further from the gap, is left out.", "Holes, at a point near k = (0.29, 0.29, 0.22): the conductivity mass is 1.4, and α uses ⟨√m⟩² = 1.5. Summed over the polar modes, α is 4.22, and with a mean phonon of 22 meV the length √(ħ/2mω) is 10.8 Å. The polaron is bound by 97.4 meV, and its mass is 4.5."]}, "run_times": {"this_property": ["r²SCAN DFPT Γ-point phonons, permittivity and Born charges with their ground state (10 atoms, 48 k-points, further k-points of its own for the field's response): 33 s on 16 vCPUs (AMD EPYC).", "r²SCAN single point with band energies, 2 runs (10 atoms, 48 k-points, bands at 393 k-points): 18 s each on 16 vCPUs (AMD EPYC).", "r²SCAN single point with band energies, 5 runs (10 atoms, 48 k-points): from 9 s (bands at 1 k-point) to 17 s (bands at 37 k-points) on 4 vCPUs (AMD EPYC), summing to 61 s.", "Together these used 22 vCPU-minutes."]}}